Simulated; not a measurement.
{"formula": "Ni5Zn2Ge", "space_group": "I4/mmm", "property": "Bader charges", "method": {"name": "r²SCAN, with Bader's analysis of the density", "program": "our DFT code", "known_error": "In our tests on over 100 crystals, our DFT code's and VASP's mean charges of an element differed by 0.01 e in the median, and by about 0.3 e at most, in perchlorates, where our DFT code's match a calculation with all the electrons."}, "notes": ["Sites are numbered by element in the order of the structure's list, and are given only where an element's atoms differ by 0.05 e or more.", "A Bader charge is not an oxidation state: in a salt it's usually smaller, and in an alloy it also counts how the atoms share the space.", "Our own script averages the atoms' charges, and gives any maximum of the density on a bond between two like atoms of a non-metal or metalloid to those atoms.", "Electrons between the atoms, as in an electride, count as an atom's unless the density has a maximum there."], "structure": {"cell": {"a": 3.687, "c": 13.321}, "sites": [["Ni", "2a", 0, 0, 0], ["Ni", "8g", 0, 0.5, 0.1223], ["Zn", "4e", 0, 0, 0.2473], ["Ge", "2b", 0, 0, 0.5]], "relaxed_in": "r²SCAN", "starting_structure": "a calculated one from the Alexandria database"}, "values": {"mean_charges_e": {"Ni": -0.13, "Zn": 0.23, "Ge": 0.17}, "charges_of_unlike_sites_e": {"Ni1": -0.04, "Ni2": -0.15}, "mean_basin_volumes_Å3": {"Ni": 11.1, "Zn": 11.1, "Ge": 12.6}}, "ground_state": {"method": "r²SCAN", "program": "our DFT code", "energy_above_hull_meV_per_atom": 35, "magnetic_order": "none"}, "run_times": {"this_property": ["Our DFT code, r²SCAN single point with Bader charges (8 atoms, 1,125 k-points): 29 s on 4 vCPUs (AMD EPYC)."]}}